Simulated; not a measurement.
{"formula": "VNi4P16", "space_group": "C2/c", "property": "surface energy and work function", "of": {"face": "(1 0 -1)", "termination": "P, with Ni at 0.55 Å and 3 P at 1.24 Å beneath it as cut"}, "method": {"name": "r²SCAN on a slab", "program": "dft", "known_error": "In our r²SCAN tests, work functions were 0.2 eV too low on average and up to 0.7 (37 faces of 16 crystals), and five elements' mean surface energies within 21% of measurement; compounds' are untested."}, "notes": ["The slab has no spin, so any moment that Ni would take up at the face is left out.", "The surface stress is rough: in our test on one face of a metal, it went from 0.8 to 1.9 N/m with the mesh and the thickness.", "The cut isn't flat, but goes round some atoms.", "The cut breaks 10.4 Ni–P (2.27 to 2.31 Å) and 3.5 V–P (2.47 Å) bonds per nm², for the two new faces together.", "The slab is bare and stoichiometric. A learned potential (PET-OMat) chose its cut and starting positions, from which r²SCAN relaxed it. A reconstruction may have been missed, and no other thickness was tried."], "structure": {"cell": {"a": 19.513, "b": 5.65, "c": 11.069, "beta": 100.97}, "sites": [["V", "4e", 0, 0.1068, 0.25], ["Ni", "8f", 0.1063, 0.4051, 0.5744], ["Ni", "8f", 0.2496, 0.0566, 0.1289], ["P", "8f", 0.0038, 0.2337, 0.6078], ["P", "8f", 0.0603, 0.4458, 0.3668], ["P", "8f", 0.061, 0.2179, 0.0824], ["P", "8f", 0.1189, 0, 0.8373], ["P", "8f", 0.1405, 0.3705, 0.7812], ["P", "8f", 0.1412, 0.0371, 0.542], ["P", "8f", 0.2126, 0.4361, 0.0538], ["P", "8f", 0.2208, 0.1642, 0.3123]], "relaxed_in": "r²SCAN", "starting_structure": "a calculated one from the Materials Project", "slab": {"atoms": 84, "thickness_A": 10.3, "surface_cell": {"a": 5.65, "b": 20.52, "gamma": 90.0}}}, "values": {"surface_energy_J_per_m2": 0.86, "work_function_eV": 5.08, "tensile_surface_stress_averaged_over_directions_N_per_m": 1.0, "outer_atoms_move_out_from_slab_middle_A": {"P": -0.17}}, "ground_state": {"method": "r²SCAN", "program": "dft", "energy_above_hull_meV_per_atom": 12, "magnetic_order": "none"}, "run_times": {"this_property": ["The learned potential PET-OMat, first guess at the structure, which DFT may not use (42 atoms): 12 s on 4 vCPUs (AMD EPYC).", "The learned potential PET-OMat, screening and relaxations of candidate slabs, 4 runs: from 75 s (at most 112 atoms, 1 face) to 6.7 min (at most 200 atoms, 6 faces) on 16 vCPUs (AMD EPYC), summing to 12 min.", "r²SCAN relaxation in a fixed cell, 4 runs (cell with vacuum): from 79 s (84 atoms, 14 k-points, 5 steps) to 4.2 min (84 atoms, 28 k-points, 6 steps) on 16 vCPUs, summing to 9.8 min.", "r²SCAN single point, 8 runs: from 53 s (42 atoms, 350 k-points) to 3.6 min (84 atoms, 30 k-points, cell with vacuum) on 16 vCPUs, summing to 17 min.", "Together these used 10 vCPU-hours.", "These runs were for 4 cuts of its faces together."]}}